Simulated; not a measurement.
{"formula": "ScAgAuGa", "space_group": "F-43m", "property": "orbital make-up of the electronic states", "method": {"name": "r²SCAN, with Löwdin's projections of the states", "program": "our DFT code", "known_error": "In our tests on 61 crystals, our DFT code and VASP agreed within 0.05 eV on a centre and 1 point on a share nine times in ten, but another choice of orbitals often changes a share by 10 to 60% of itself, and typically moves a centre by 0.1 eV, or by 0.3 for an early metal's d and 0.7 for a metal's p."}, "notes": ["Our DFT code projects the states on free atoms' orbitals, made orthogonal by Löwdin's method, and our own script averages over energy, so counts and shares are approximate.", "A shell's centre is the mean energy of the middle 80% of its filled states, over all its element's atoms, and its marks are the means around their 10% and 90% points. Its count includes its share of the bonds, so a formally empty shell has one too.", "Energies are from the Fermi level, and states are counted down to −12 eV, or −17 for Sc 3d, Ga 4s and Ga 4p. A shell may have gaps between its marks, so its centre is a mean and needn't be a level. Weight in a distant band can pull a mark far out, and the centre too.", "Densities of states are of both spins, and are converged to about 5%, except beside narrow peaks and in dips. Those at the Fermi level are averaged over about 0.1 eV, so beside a steep edge they take in its tail.", "The rest of the states lies in shells that aren't named, such as most elements' outer s, or in no orbital, as between the atoms. Most metals' empty p shells aren't projected on, so their neighbours' counts and shares take in part of that weight.", "The d shell of Sc is wide enough to take in part of the neighbours' states, so its weight in the filled states and at the Fermi level can be too high.", "These states are calculated without spin–orbit coupling, which would split Au 5d."], "values": {"filled_shells": {"Sc 3d": {"electrons_per_atom": 2.0, "centre_eV": -2.45, "lower_mark_eV": -6.4, "upper_mark_eV": -0.2}, "Ag 4d": {"electrons_per_atom": 9.8, "centre_eV": -5.49, "lower_mark_eV": -6.3, "upper_mark_eV": -4.3}, "Au 5d": {"electrons_per_atom": 9.6, "centre_eV": -5.24, "lower_mark_eV": -6.2, "upper_mark_eV": -4.0}, "Ga 4s": {"electrons_per_atom": 1.3, "centre_eV": -6.81, "lower_mark_eV": -8.9, "upper_mark_eV": -2.0}, "Ga 4p": {"electrons_per_atom": 2.8, "centre_eV": -3.2, "lower_mark_eV": -6.5, "upper_mark_eV": -0.6}}, "states_at_the_fermi_level_per_eV_per_atom": 0.34, "mean_states_per_eV_per_atom_in_ranges_from_the_fermi_level": {"−1.5 to 0 eV": 0.42, "−0.3 to 0 eV": 0.42, "0 to 0.3 eV": 0.29, "0 to 1.5 eV": 0.34}, "shares_at_the_fermi_level_percent": {"Sc 3d": 52, "Ga 4p": 22, "Au 5d": 6, "Ag 4d": 4, "Ga 4s": 2, "the rest": 14}, "states_at_the_fermi_level_per_eV_per_atom_of_its_element": {"Sc 3d": 0.71, "Ag 4d": 0.054, "Au 5d": 0.078, "Ga 4s": 0.029, "Ga 4p": 0.3}}, "structure": {"cell": {"a": 6.548}, "sites": [["Sc", "4a", 0, 0, 0], ["Ag", "4c", 0.25, 0.25, 0.25], ["Au", "4d", 0.75, 0.75, 0.75], ["Ga", "4b", 0.5, 0.5, 0.5]], "relaxed_in": "r²SCAN", "starting_structure": "a calculated one from the Open Quantum Materials Database"}, "ground_state": {"method": "r²SCAN", "program": "our DFT code", "energy_above_hull_meV_per_atom": 121, "magnetic_order": "none"}, "notes_on_the_results": {"notes": ["Within 1.5 eV of the Fermi level the density of states, per eV and atom and averaged over about 0.1 eV, is highest (0.53) at +1.30 eV. Within 1.5 eV of the Fermi level it is lowest (0.21) at +0.50 eV."]}, "run_times": {"this_property": ["Our DFT code, r²SCAN single point with density of states (4 atoms, 9×9×9 k-mesh, 17×17×17 k-mesh for the density of states): 22 s on 4 vCPUs (AMD EPYC)."]}}